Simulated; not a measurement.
{"formula": "BaSi(PO4)2", "space_group": "R-3m", "property": "electric field gradients and quadrupole couplings", "method": {"name": "r²SCAN", "program": "dft", "known_error": "In our tests on 74 crystals, 83 quadrupole couplings of various elements lay typically 10% from the measured ones, and within 25% four times in five, though small ones can be far off."}, "notes": ["The gradients are for atoms at rest. Vzz is the tensor's principal value of largest size. A coupling is the size of eQVzz/h, for the isotope's tabulated quadrupole moment Q (Stone, IAEA, INDC(NDS)-0833, 2021). A site's number counts its element's sites in the structure's order.", "The remaining notes are on the crystal's structure and ground state.", "The gap in r²SCAN is typically 20 to 30% too narrow, by our tests."], "caution": "The crystal's structure or ground state is in some doubt; see the notes after the results.", "values": {"sites": {"Ba": {"Vzz_1e21_V_per_m2": 21.0, "asymmetry": 0.0, "isotope": "137Ba", "quadrupole_coupling_size_MHz": 120, "highest_NQR_line_MHz": 60.0}, "Si": {"Vzz_1e21_V_per_m2": 0.36, "asymmetry": 0.0}, "P": {"Vzz_1e21_V_per_m2": -2.99, "asymmetry": 0.0}, "O1": {"Vzz_1e21_V_per_m2": 7.7, "asymmetry": 0.0, "Vzz_axis": "along c (towards a neighbouring P)", "isotope": "17O", "quadrupole_coupling_size_MHz": 4.76, "highest_NQR_line_MHz": 1.43}, "O2": {"Vzz_1e21_V_per_m2": 12.5, "asymmetry": 0.0, "Vzz_axis": "towards a neighbouring P", "isotope": "17O", "quadrupole_coupling_size_MHz": 7.71, "highest_NQR_line_MHz": 2.31}}}, "structure": {"cell": {"a": 4.927, "c": 22.18}, "sites": [["Ba", "3a", 0, 0, 0], ["Si", "3b", 0, 0, 0.5], ["P", "6c", 0, 0, 0.2356], ["O", "6c", 0, 0, 0.3041], ["O", "18h", 0.1639, 0.8361, 0.4526]], "relaxed_in": "r²SCAN", "starting_structure": "a calculated one from the Alexandria database"}, "ground_state": {"method": "r²SCAN", "program": "dft", "energy_above_hull_meV_per_atom": 106, "magnetic_order": "none"}, "notes_on_the_results": {"notes": ["By Löwdin's projections, O1's p orbital along the axis of Vzz holds 1.56 electrons, and the two across it 1.76 each on average; O2's p orbital along the axis of Vzz holds 1.52 electrons, and the two across it 1.82 each on average. These counts move charge from anions to cations, so they compare only between sites with like neighbours, and to about 0.03 electron. In our tests such counts followed large changes of a gradient, but not always those of about 10%.", "The remaining notes are on the crystal's structure and ground state.", "The crystal lies 106 meV per atom above another structure of this formula, one from OQMD in space group C2/m."]}, "run_times": {"this_property": ["r²SCAN single point with electric field gradients (12 atoms, 256 k-points): 11 s on 4 vCPUs (Intel Xeon).", "r²SCAN single point (12 atoms, 256 k-points): 14 s on 4 vCPUs (Intel Xeon).", "Together these used 1.7 vCPU-minutes."]}}